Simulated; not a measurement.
{"formula": "Ba2AcRhO6", "space_group": "C2/m", "property": "orbital make-up of the electronic states", "method": {"name": "r²SCAN, with Löwdin's projections of the states", "program": "our DFT code", "known_error": "In our tests on 61 crystals, our DFT code and VASP agreed within 0.05 eV on a centre and 1 point on a share nine times in ten, but another choice of orbitals often changes a share by 10 to 60% of itself, and typically moves a centre by 0.1 eV, or by 0.3 for an early metal's d and 0.7 for a metal's p."}, "notes": ["Our DFT code projects the states on free atoms' orbitals, made orthogonal by Löwdin's method, and our own script averages over energy, so counts and shares are approximate.", "A shell's centre is the mean energy of the middle 80% of its filled states, over all its element's atoms, and its marks are the means around their 10% and 90% points. Its count includes its share of the bonds, so a formally empty shell has one too.", "What a shell has below the lowest energy that is counted, as in the 2s bands of N, O and F, is left out, so its count can be short.", "Energies are from the Fermi level, and states are counted down to −12 eV, or −17 for Ba 5p. A shell may have gaps between its marks, so its centre is a mean and needn't be a level. Weight in a distant band can pull a mark far out, and the centre too.", "Densities of states are of both spins, and are converged to about 5%, except beside narrow peaks and in dips. Those at the Fermi level are averaged over about 0.1 eV, so beside a steep edge they take in its tail.", "The rest of the states lies in shells that aren't named, such as most elements' outer s, or in no orbital, as between the atoms. Most metals' empty p shells aren't projected on, so their neighbours' counts and shares take in part of that weight.", "The empty d shell of Ba is projected on for the shares, and not for the counts.", "The d shells of Ba and Ac are wide enough to take in part of the neighbours' states, so their weight in the filled states and at the Fermi level can be too high.", "The f shell of Ac is empty in the free atom, so its count is mixed in from other states, and its weight in the filled states and at the Fermi level depends much on the projection.", "These states are calculated without spin–orbit coupling, which would split Ba 5p.", "The remaining notes are on the crystal's structure and ground state.", "Without a U, r²SCAN can turn an insulating oxide or halide with moments into a metal.", "The magnetic orders were compared without spin–orbit coupling, which is strong on Rh, and can change which is lowest.", "r²SCAN can give a metal moments that are too large, or that the real one lacks, and can choose the wrong order."], "structure": {"cell": {"a": 10.472, "b": 6.072, "c": 6.213, "beta": 124.91}, "sites": [["Ba", "4i", 0.2564, 0, 0.7654], ["Rh", "2a", 0, 0, 0], ["Ac", "2d", 0, 0.5, 0.5], ["O", "4i", 0.2191, 0, 0.2861], ["O", "8j", 0.0378, 0.2301, 0.8167]], "relaxed_in": "r²SCAN", "starting_structure": "a calculated one from the Alexandria database"}, "values": {"filled_shells": {"Ba 5p": {"electrons_per_atom": 5.8, "centre_eV": -11.9, "lower_mark_eV": -12.2, "upper_mark_eV": -11.4}, "Rh 4d": {"electrons_per_atom": 6.6, "centre_eV": -4.27, "lower_mark_eV": -5.8, "upper_mark_eV": -0.6}, "Ac 6d": {"electrons_per_atom": 1.3, "centre_eV": -3.1, "lower_mark_eV": -6.6, "upper_mark_eV": -1.4}, "Ac 5f": {"electrons_per_atom": 0.6, "centre_eV": -2.52, "lower_mark_eV": -6.7, "upper_mark_eV": -1.1}, "O 2p": {"electrons_per_atom": 4.9, "centre_eV": -2.61, "lower_mark_eV": -5.1, "upper_mark_eV": -1.2}}, "states_at_the_fermi_level_per_eV_per_atom": 0.32, "mean_states_per_eV_per_atom_in_ranges_from_the_fermi_level": {"−1.5 to 0 eV": 0.52, "−0.3 to 0 eV": 0.27, "0 to 0.3 eV": 0.42, "0 to 1.5 eV": 0.13}, "shares_at_the_fermi_level_percent": {"Rh 4d": 51, "O 2p": 38, "Ba 5d": 4, "Ac 6d": 3, "Ac 5f": 1, "the rest": 3}, "states_at_the_fermi_level_per_eV_per_atom_of_its_element": {"Ba 5d": 0.057, "Rh 4d": 1.62, "Ac 6d": 0.088, "Ac 5f": 0.045, "O 2p": 0.2}}, "ground_state": {"method": "r²SCAN", "program": "our DFT code", "energy_above_hull_meV_per_atom": 31, "magnetic_order": "ferromagnetic"}, "notes_on_the_results": {"notes": ["Within 1.5 eV of the Fermi level the density of states, per eV and atom and averaged over about 0.1 eV, is highest (1.12) at the lower end of that range. Within 1.5 eV of the Fermi level it is lowest (0.000) at +1.45 eV."]}, "run_times": {"this_property": ["Our DFT code, r²SCAN single point with density of states, 2 runs (10 atoms, 8×8×8 k-mesh, 15×15×15 k-mesh for the density of states, spin-polarised): 3.8 to 4.0 min each on 16 vCPUs (Intel Xeon).", "Of these, the runs added for the analysis of the shells (methods run: r²SCAN) used 60 vCPU-minutes.", "Of these, the runs added for the analysis of the Fermi level (methods run: r²SCAN) used 64 vCPU-minutes.", "A calculation may also rest on runs that weren't added for it."]}}